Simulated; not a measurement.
{"formula": "AgInO2", "space_group": "R-3m", "property": "relaxed structure and ground state", "method": {"name": "PBEsol", "program": "VASP 6.6.1", "in_general": "The crystal is relaxed with density functional theory in VASP, a plane-wave PAW code, using PBEsol, a GGA functional, with spin. DFT starts from a learned potential's guess (PET-MAD or PET-OMat) where that lies near the starting structure, and from the starting structure too where the guess goes far. A few collinear magnetic orders are tried wherever a moment survives, and the relaxation keeps the starting symmetry unless such an order lowers it. All this is at 0 K, for perfectly ordered crystals, without zero-point energy, spin–orbit coupling, a Hubbard U or long-range dispersion forces. VASP gives the energies, forces and stresses, and our own optimiser moves the atoms and the cell, with the stress corrected for the finite cutoff."}, "values": {"volume_Å3_per_atom": 14.62, "density_g_per_cm3": 7.23, "formation_energy_eV_per_atom": -1.081, "band_gap_eV": 0.26, "least_direct_gap_eV": 1.02, "magnetic_order": "none"}, "structure": {"cell": {"a": 3.282, "c": 18.81}, "sites": [["Ag", "3a", 0, 0, 0], ["In", "3b", 0, 0, 0.5], ["O", "6c", 0, 0, 0.1096]], "relaxed_in": "PBEsol", "starting_structure": "a measured one from the Crystallography Open Database", "before_relaxation": {"space_group": "R-3m", "cell": {"a": 3.277, "c": 18.878}, "sites": [["Ag", "3a", 0, 0, 0], ["In", "3b", 0, 0, 0.5], ["O", "6c", 0, 0, 0.11]]}}, "measured": ["Measured at an unlisted temperature: a = 3.277 Å and c = 18.878 Å (Köhler and Jansen, Journal of Solid State Chemistry, 1987; COD 1509397). The relaxed volume is 0.1% smaller. In the measured cell, the relaxed fractional coordinates put every atom within 0.01 Å of its measured place."], "notes_on_the_results": {"notes": ["Relaxed AgInO₂: space group R-3m, 4 atoms in the primitive cell, 14.62 Å³ per atom, 7.23 g/cm³", "Neighbours: Ag has 2 O at 2.06 Å (180° apart). In has 6 O at 2.18 Å [InO₆ octahedron, angles 82 to 98°]. O has 1 Ag at 2.06 Å and 3 In at 2.18 Å. The shortest Ag–Ag distance is 3.28 Å, In–In 3.28 Å and Ag–In 3.66 Å.", "Formation energy: −1.081 eV per atom, from fcc Ag (space group Fm-3m), tetragonal In (space group I4/mmm) and O₂ molecules.", "Magnetism: no moments. No lower state came from starting with parallel or opposed spins.", "Band gap (PBEsol): 0.26 eV, indirect, from a point near k = (0.13, 0.44, 1) to Γ. The least direct gap is 1.02 eV, at Γ. Here k is in the reciprocal axes of the conventional cell."]}, "run_times": {"this_calculation": ["VASP, PBEsol single point, 6 runs: from 9 s (4 atoms, 200 k-points, light settings) to 46 s (8 atoms, 100 k-points, spin-polarised, light settings) on 16 vCPUs, summing to 1.8 min.", "The learned potential PET-OMat, finite-difference Hessian to precondition DFT's relaxation (4 atoms): 8 s on 4 vCPUs (AMD EPYC).", "VASP, PBEsol relaxation (4 atoms, 196 k-points, 3 steps): 24 s on 16 vCPUs (AMD EPYC).", "VASP, PBEsol single point with band energies (4 atoms, 400 k-points, bands at 247 k-points): 37 s on 16 vCPUs (AMD EPYC).", "Together these used 46 vCPU-minutes."]}}